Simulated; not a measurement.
{"material": "amorphous SiO₂/largely crystalline HfO₂ with an oxide layer of 75% Mg and 25% Ba", "family": "dipole layers between amorphous silica and largely crystalline hafnia", "design": {"dopant": "Mg", "codopant": "Ba", "share": 25}, "added_cations_1e14_per_cm2": {"Ba": 1.81, "Mg": 5.44}, "method": "Learned potentials made this structure. NEP89 quenched the two films, and PET-MAD relaxed them, and then, with every mass set to 25 u, melted the middle of the stack at 5000 K, held it at 3200 K for 4.5 ps, cooled it to 1400 K in 9 ps and then to 100 K, and relaxed it. r²SCAN at 500 eV (PAW, Γ point, dipole correction) then relaxed it for up to 12 steps, towards 0.12 eV/Å. Atoms tagged 0 stayed where the potentials put them, and those tagged 2 moved as one body. The undoped stacks' and crystalline oxides' values were calculated beforehand in the DFT code, with the same PAW files. A threshold shift is the vacuum step of a blank, which is the same stack with a layer of HfO₂, less this stack's.", "check_against_measurements": "This method missed its check: for six elements, differences between mean shifts were 0.32 V off, where 0.25 was allowed and predicting no change gives 0.44. That supports a large change's direction, and not its size. The other quantities are unchecked. No measured shift was compared for Ba.", "limits": "There is no silicon channel, gate metal or fixed charge, and the layer was put at the interface by hand. The potentials have no explicit long-range electrostatics. PET-MAD's energies favour large dipoles more than r²SCAN's do, so it probably exaggerates differences between layers. The slab's free faces can set its gap. The melt's height is fixed by an assumed volume for each oxide, which the added thickness mostly repeats.", "note": "This is one small glass. Its step scatters from glass to glass by 0.6 to 1.2 V, depending on the layer, so only the mean of many is a prediction. A state's shares are as the DFT code divides it among the atoms, and another division would give other shares.", "zero_of_the_shifts": "The blank only adds HfO₂ to HfO₂, which should shift nothing, yet its vacuum step lies 0.26 ± 0.05 V from that of the stack with no layer, for an unknown cause. So the zero of these shifts is unsure by about that much, and those from the blank were mostly more negative than the measured ones.", "threshold_shift_of_all_cells_V": {"mean": -0.705, "standard_error": 0.079, "cells": 128, "mean_from_the_stack_with_no_layer": -0.441}, "r2SCAN": {"vacuum_step_hafnia_less_silica_eV": -0.2, "slab_gap_eV": 3.71, "highest_filled_state_shares": {"O": 0.96, "Si": 0.0, "Hf": 0.04, "Mg": 0.0, "Ba": 0.0}, "lowest_empty_state_shares": {"O": 0.56, "Si": 0.4, "Hf": 0.01, "Mg": 0.02, "Ba": 0.0}, "threshold_shift_V": -1.799, "largest_force_left_eV_per_angstrom": 0.116, "dopants": {"Ba": {"effective_coordination_number": 6.11, "oxygen_bond_angstrom": 2.845, "share_of_its_oxygens_on_Si": 0.15, "share_of_its_oxygens_on_Hf": 0.85}, "Mg": {"effective_coordination_number": 3.88, "oxygen_bond_angstrom": 1.981, "share_of_its_oxygens_on_Si": 0.53, "share_of_its_oxygens_on_Hf": 0.58}}, "Si_O_Si_bridges": 42, "oxygens_on_one_Si": 12, "O_O_bonds": 0}, "HSE06_on_that_structure": {"vacuum_step_hafnia_less_silica_eV": -0.278, "slab_gap_eV": 4.773}, "structure_from_the_learned_potentials": {"cell_angstrom": [10.5, 10.5, 28.0], "elements": "O O O O Si O O Si O O O Si O O Si O O Si O O O O O O O O O O Si O Si O Si O O Si O Si O O O O Si O Si O O Si O O Si Si Si O O Si O O O O O Si Si O Si Si O Si Si Si O O O O O O O O O O O Hf Hf O Hf Hf O O O O O O O O O O O O O Hf O Hf O Hf O O O Hf O O O O Hf O O O O O Hf O Hf O Hf Hf Hf Hf Hf Hf Hf Hf O O O Hf Hf O O Hf O O O Hf O Hf O O Mg Mg Ba O Mg Mg O O Mg O O O Mg Ba", "tags": "1011110101001111001100110100100110001000100101010101011100000001010010011121111122212121112221212222221212111222111122121121111121221222222211121111111111111111", "positions_angstrom": [[2.193, 5.359, 11.222], [8.316, 8.392, 5.318], [9.394, 0.805, 14.279], [10.108, 9.703, 11.775], [0.707, 5.649, 10.734], [10.254, 5.818, 12.109], [6.318, 6.711, 5.139], [10.068, 2.014, 15.128], [1.421, 1.264, 5.393], [6.174, 1.158, 10.333], [6.534, 1.057, 5.818], [5.37, 5.598, 5.831], [5.12, 9.26, 10.126], [4.153, 5.122, 9.526], [8.622, 9.144, 11.4], [7.515, 10.156, 12.073], [9.181, 1.003, 5.459], [1.27, 0.757, 8.69], [8.393, 7.682, 12.076], [8.42, 2.074, 11.673], [0.269, 9.429, 5.594], [5.67, 9.144, 5.626], [7.673, 5.173, 12.496], [3.138, 7.52, 8.75], [2.613, 5.385, 7.434], [4.757, 4.873, 12.087], [7.86, 4.992, 7.995], [8.038, 2.604, 7.176], [3.648, 4.639, 11.012], [3.978, 0.631, 5.594], [2.709, 4.539, 6.05], [8.617, 6.019, 10.028], [4.486, 8.68, 11.508], [3.137, 3.019, 6.347], [5.168, 0.045, 7.891], [8.206, 8.943, 8.218], [1.385, 9.662, 9.262], [0.126, 0.5, 5.977], [1.202, 4.577, 5.458], [2.591, 0.856, 7.763], [1.208, 1.794, 9.893], [9.595, 8.329, 7.64], [6.825, 8.054, 5.9], [5.41, 7.424, 11.77], [2.78, 1.459, 6.262], [3.604, 0.767, 10.136], [8.992, 4.563, 5.656], [8.64, 6.134, 11.659], [10.44, 6.802, 5.665], [3.237, 3.068, 11.132], [10.389, 5.257, 6.138], [2.013, 8.212, 9.694], [3.793, 6.082, 8.275], [0.814, 7.12, 9.99], [10.415, 4.417, 9.975], [2.514, 1.681, 10.9], [3.939, 5.173, 5.162], [8.042, 10.459, 7.653], [7.034, 8.044, 7.529], [0.086, 0.824, 7.589], [4.993, 6.322, 7.232], [9.786, 8.22, 6.024], [7.77, 4.099, 6.646], [8.296, 9.027, 9.813], [9.235, 4.966, 8.865], [5.047, 0.25, 9.539], [6.305, 4.276, 5.987], [5.329, 0.082, 6.268], [7.032, 1.217, 11.758], [7.97, 1.132, 6.541], [10.423, 5.112, 7.773], [2.786, 8.49, 11.155], [9.845, 3.354, 14.15], [9.749, 3.479, 19.227], [5.662, 7.075, 22.807], [4.239, 7.146, 19.121], [4.317, 0.073, 18.984], [7.094, 6.664, 14.849], [4.187, 7.08, 14.168], [1.201, 6.39, 15.031], [8.425, 1.823, 21.044], [1.705, 8.82, 22.433], [4.291, 0.072, 21.334], [5.836, 5.458, 17.501], [9.538, 3.573, 21.334], [3.66, 5.39, 18.146], [5.703, 5.318, 20.851], [8.973, 5.334, 17.087], [2.772, 9.816, 16.484], [3.914, 1.268, 14.509], [8.104, 7.069, 22.859], [2.852, 0.071, 22.857], [3.176, 5.322, 21.045], [5.1, 4.621, 14.627], [0.411, 7.073, 22.805], [5.207, 9.187, 16.247], [5.662, 3.571, 22.808], [0.454, 8.819, 20.848], [2.853, 3.571, 22.861], [1.704, 5.321, 22.433], [8.104, 0.07, 22.857], [6.957, 8.82, 22.434], [3.363, 4.242, 16.523], [1.705, 1.819, 22.433], [9.481, 2.027, 16.66], [0.453, 5.322, 20.847], [9.785, 0.144, 19.149], [0.05, 8.839, 18.728], [1.888, 8.527, 18.311], [3.175, 1.822, 21.044], [8.427, 8.82, 21.044], [8.424, 5.322, 21.043], [5.415, 2.669, 14.868], [3.188, 6.996, 16.691], [10.193, 8.661, 16.726], [9.679, 7.106, 19.209], [8.103, 3.573, 22.86], [5.703, 1.813, 20.851], [3.154, 5.529, 15.014], [0.452, 1.812, 20.849], [5.687, 1.644, 18.58], [7.184, 3.041, 18.718], [6.955, 1.819, 22.435], [3.966, 8.818, 17.91], [1.511, 8.141, 16.009], [7.237, 5.197, 16.14], [10.287, 5.265, 18.6], [3.913, 9.745, 14.753], [4.29, 3.572, 21.337], [5.729, 6.186, 13.295], [2.853, 7.071, 22.858], [5.703, 8.819, 20.85], [1.669, 5.115, 18.29], [9.541, 0.072, 21.332], [6.956, 5.321, 22.435], [3.175, 8.821, 21.044], [0.412, 3.573, 22.803], [4.29, 7.073, 21.334], [5.663, 0.072, 22.806], [0.412, 0.071, 22.805], [5.16, 2.053, 16.741], [8.766, 1.806, 18.454], [4.44, 3.647, 19.158], [9.541, 7.072, 21.332], [1.996, 9.061, 14.249], [1.782, 1.1, 12.257], [6.361, 4.678, 19.168], [1.538, 9.512, 12.433], [7.847, 9.389, 15.628], [7.237, 0.533, 18.081], [9.944, 1.074, 12.402], [8.031, 3.322, 13.268], [6.325, 1.935, 13.066], [2.252, 4.184, 13.838], [0.464, 4.953, 13.893], [1.155, 1.831, 15.318], [7.288, 3.416, 15.176], [4.396, 9.668, 12.768], [2.323, 2.252, 13.873], [2.356, 1.991, 17.544]]}, "structure_after_r2SCAN": {"cell_angstrom": [10.5, 10.5, 28.0], "elements": "O O O O Si O O Si O O O Si O O Si O O Si O O O O O O O O O O Si O Si O Si O O Si O Si O O O O Si O Si O O Si O O Si Si Si O O Si O O O O O Si Si O Si Si O Si Si Si O O O O O O O O O O O Hf Hf O Hf Hf O O O O O O O O O O O O O Hf O Hf O Hf O O O Hf O O O O Hf O O O O O Hf O Hf O Hf Hf Hf Hf Hf Hf Hf Hf O O O Hf Hf O O Hf O O O Hf O Hf O O Mg Mg Ba O Mg Mg O O Mg O O O Mg Ba", "tags": "1011110101001111001100110100100110001000100101010101011100000001010010011121111122212121112221212222221212111222111122121121111121221222222211121111111111111111", "positions_angstrom": [[2.219, 5.403, 11.138], [8.316, 8.392, 5.318], [9.421, 0.733, 14.118], [10.07, 9.75, 11.67], [0.714, 5.665, 10.701], [10.262, 5.847, 12.068], [6.318, 6.711, 5.139], [10.029, 1.954, 14.99], [1.421, 1.264, 5.393], [6.15, 1.164, 10.272], [6.534, 1.057, 5.818], [5.37, 5.598, 5.831], [5.082, 9.256, 10.063], [4.188, 5.114, 9.497], [8.586, 9.166, 11.374], [7.464, 10.158, 12.036], [9.181, 1.003, 5.459], [1.27, 0.757, 8.69], [8.394, 7.703, 12.06], [8.377, 2.071, 11.564], [0.269, 9.429, 5.594], [5.67, 9.144, 5.626], [7.686, 5.178, 12.424], [3.129, 7.516, 8.728], [2.613, 5.385, 7.434], [4.772, 4.809, 12.055], [7.86, 4.992, 7.995], [8.038, 2.604, 7.176], [3.655, 4.638, 10.974], [3.978, 0.631, 5.594], [2.709, 4.539, 6.05], [8.638, 6.054, 9.995], [4.477, 8.653, 11.443], [3.137, 3.019, 6.347], [5.168, 0.045, 7.891], [8.206, 8.943, 8.218], [1.384, 9.663, 9.243], [0.126, 0.5, 5.977], [1.202, 4.577, 5.458], [2.591, 0.856, 7.763], [1.186, 1.813, 9.866], [9.595, 8.329, 7.64], [6.825, 8.054, 5.9], [5.387, 7.363, 11.582], [2.78, 1.459, 6.262], [3.574, 0.761, 10.121], [8.992, 4.563, 5.656], [8.653, 6.162, 11.625], [10.44, 6.802, 5.665], [3.209, 3.083, 11.051], [10.389, 5.257, 6.138], [2.008, 8.211, 9.67], [3.793, 6.082, 8.275], [0.796, 7.136, 9.956], [10.407, 4.414, 9.974], [2.497, 1.694, 10.87], [3.939, 5.173, 5.162], [8.042, 10.459, 7.653], [7.034, 8.044, 7.529], [0.086, 0.824, 7.589], [4.993, 6.322, 7.232], [9.786, 8.22, 6.024], [7.77, 4.099, 6.646], [8.25, 9.021, 9.801], [9.235, 4.966, 8.865], [5.018, 0.251, 9.521], [6.305, 4.276, 5.987], [5.329, 0.082, 6.268], [6.996, 1.216, 11.693], [7.97, 1.132, 6.541], [10.423, 5.112, 7.773], [2.774, 8.496, 11.124], [9.82, 3.271, 13.973], [9.674, 3.395, 18.986], [5.564, 6.977, 22.565], [4.13, 7.05, 18.918], [4.216, 0.001, 18.803], [7.08, 6.733, 14.707], [4.119, 7.076, 13.946], [1.15, 6.362, 14.888], [8.326, 1.725, 20.803], [1.606, 8.722, 22.191], [4.192, -0.026, 21.092], [5.81, 5.424, 17.343], [9.44, 3.475, 21.092], [3.619, 5.296, 17.933], [5.604, 5.22, 20.609], [8.924, 5.239, 16.85], [2.694, 9.802, 16.369], [3.866, 1.299, 14.332], [8.005, 6.971, 22.617], [2.754, -0.027, 22.616], [3.077, 5.224, 20.804], [5.169, 4.736, 14.568], [0.313, 6.975, 22.563], [5.119, 9.156, 16.097], [5.564, 3.473, 22.567], [0.356, 8.721, 20.606], [2.754, 3.473, 22.619], [1.605, 5.223, 22.191], [8.005, -0.028, 22.616], [6.858, 8.722, 22.193], [3.39, 4.166, 16.276], [1.606, 1.721, 22.192], [9.363, 1.946, 16.477], [0.354, 5.224, 20.605], [9.691, 0.041, 18.92], [-0.072, 8.729, 18.504], [1.759, 8.374, 18.069], [3.077, 1.724, 20.803], [8.328, 8.722, 20.802], [8.325, 5.224, 20.801], [5.331, 2.732, 14.747], [3.151, 6.933, 16.493], [10.102, 8.614, 16.499], [9.585, 6.988, 18.968], [8.005, 3.475, 22.619], [5.604, 1.715, 20.609], [3.126, 5.541, 14.832], [0.354, 1.714, 20.607], [5.613, 1.542, 18.38], [7.101, 2.934, 18.555], [6.857, 1.721, 22.193], [3.88, 8.744, 17.733], [1.44, 8.116, 15.849], [7.164, 5.199, 15.94], [10.244, 5.161, 18.365], [3.845, 9.802, 14.646], [4.191, 3.474, 21.096], [5.728, 6.23, 13.182], [2.754, 6.973, 22.617], [5.605, 8.721, 20.609], [1.621, 4.906, 18.044], [9.442, -0.026, 21.09], [6.857, 5.223, 22.194], [3.077, 8.723, 20.802], [0.314, 3.475, 22.561], [4.192, 6.975, 21.092], [5.564, -0.026, 22.565], [0.313, -0.027, 22.563], [5.12, 1.979, 16.547], [8.676, 1.712, 18.271], [4.355, 3.546, 18.92], [9.442, 6.974, 21.09], [1.966, 9.068, 14.112], [1.744, 1.108, 12.204], [6.343, 4.597, 18.97], [1.453, 9.527, 12.342], [7.767, 9.424, 15.475], [7.158, 0.429, 17.884], [9.947, 1.145, 12.268], [7.978, 3.311, 13.159], [6.278, 1.94, 12.974], [2.212, 4.184, 13.667], [0.405, 4.905, 13.832], [1.11, 1.849, 15.265], [7.237, 3.375, 15.044], [4.477, 9.639, 12.7], [2.259, 2.267, 13.818], [2.222, 1.995, 17.544]]}, "run_times": ["melt and quench of 2 cells with the learned potential PET-MAD, 64 runs (160 atoms): 1,922 to 4,741 s each on 4 vCPUs (AMD EPYC, Intel Xeon).", "r²SCAN relaxation, 128 runs (160 atoms): 96 to 1,049 s each on 16 vCPUs (AMD EPYC, Intel Xeon).", "HSE06 single point, 4 runs (160 atoms): 416 to 700 s each on 16 vCPUs (AMD EPYC, Intel Xeon)."]}